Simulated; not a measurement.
{"formula": "HfNiZnAl", "space_group": "F-43m", "property": "relaxed structure and formation energy", "method": {"name": "r²SCAN", "program": "dft", "known_error": "On alloys and other crystals with few anions or none in our tests, it missed measured formation enthalpies by 0.05 eV per atom and volumes by 1.5% on average. Its competing phases and elements may have used any of our builds. Put on one zero, their energies agreed within 0.13 meV per atom in nine of ten, but about one magnetic run in fifty ended in another state."}, "notes": ["A learned potential took the relaxation's first steps, and DFT finished it. No distortion of lower symmetry was looked for, except any that an order of spins or orbitals brings, so the crystal may be unstable against one.", "The values with spin–orbit coupling rest on a further run, with no atom moved. All the others leave it out.", "The hull is built from a list of measured and predicted phases of these elements, in the same method. Most of those were relaxed by a learned potential and then loosely by DFT, which in a few left the potential's cell as it was.", "In our tests the cohesive energies of 22 transition metals missed by 0.4 eV per atom on average, and a compound carries its elements' errors in proportion.", "The states at the Fermi level are averaged over about 0.1 eV.", "Our list of phases has no other structure of this formula, so none was compared."], "values": {"formation_energy_eV_per_atom": -0.435, "energy_above_hull_meV_per_atom": 96, "cohesive_energy_eV_per_atom": 4.45, "band_gap_eV": 0.0, "states_at_fermi_level_per_eV_per_atom": 0.34, "unenhanced_sommerfeld_coefficient_mJ_per_K2_per_mol_of_atoms": 0.79, "density_g_per_cm3": 9.3, "volume_Å3_per_atom": 14.71, "magnetic_order": "none", "formation_energy_with_spin_orbit_eV_per_atom": -0.434, "band_gap_with_spin_orbit_eV": 0.0, "states_at_fermi_level_with_spin_orbit_per_eV_per_atom": 0.34, "dimensions_of_bonding": 3, "is_polar": false, "nearest_neighbours_Å": {"Hf–Ni": 2.67, "Ni–Al": 2.67, "Zn–Al": 2.67}, "neighbours": {"Hf": "4 Ni at 2.67 Å, 4 Zn at 2.67 Å and 6 Al at 3.09 Å", "Ni": "4 Al at 2.67 Å, 4 Hf at 2.67 Å and 6 Zn at 3.09 Å", "Zn": "4 Al at 2.67 Å, 4 Hf at 2.67 Å and 6 Ni at 3.09 Å", "Al": "4 Ni at 2.67 Å, 4 Zn at 2.67 Å and 6 Hf at 3.09 Å"}, "lowest_mixture_of_other_formulas": [{"formula": "HfNiAl", "space_group": "P-62m", "share_of_atoms": 0.554, "formation_energy_eV_per_atom": -0.674, "structure_is_from": "the Materials Project"}, {"formula": "Hf6Zn23", "space_group": "Fm-3m", "share_of_atoms": 0.315, "formation_energy_eV_per_atom": -0.219, "structure_is_from": "Alexandria"}, {"formula": "NiAl", "space_group": "Pm-3m", "share_of_atoms": 0.13, "formation_energy_eV_per_atom": -0.676, "structure_is_from": "the Materials Project"}], "energy_above_that_mixture_meV_per_atom": 96}, "structure": {"cell": {"a": 6.175}, "sites": [["Hf", "4a", 0, 0, 0], ["Ni", "4c", 0.25, 0.25, 0.25], ["Zn", "4d", 0.75, 0.75, 0.75], ["Al", "4b", 0.5, 0.5, 0.5]], "relaxed_in": "r²SCAN", "before_relaxation": {"source": "a calculated one from the Alexandria database", "space_group": "F-43m", "cell": {"a": 6.228}, "sites": [["Hf", "4a", 0, 0, 0], ["Ni", "4c", 0.25, 0.25, 0.25], ["Zn", "4d", 0.75, 0.75, 0.75], ["Al", "4b", 0.5, 0.5, 0.5]]}}, "notes_on_the_results": {"notes": ["The formation energy is relative to hcp Hf, ferromagnetic fcc Ni, hcp Zn and fcc Al.", "No lower state came from starting with parallel or opposed spins."]}, "run_times": {"relaxation_and_ground_state": ["The learned potential PET-OMat, first guess at the structure, which DFT may not use (4 atoms): 11 s on 4 vCPUs (AMD EPYC).", "r²SCAN single point, 7 runs: from 6 s (4 atoms, 8×8×8 k-mesh, light settings) to 25 s (8 atoms, 256 k-points, spin-polarised, light settings) on 4 vCPUs, summing to 90 s.", "r²SCAN relaxation, 2 runs (4 atoms, 4 steps): 12 s (9×9×9 k-mesh) and 18 s (15×15×15 k-mesh) on 4 vCPUs.", "r²SCAN single point with band energies (4 atoms, 9×9×9 k-mesh, bands at 132 k-points): 26 s on 4 vCPUs (Intel Xeon).", "r²SCAN single point with density of states (4 atoms, 13×13×13 k-mesh): 11 s on 4 vCPUs (AMD EPYC).", "r²SCAN+SOC single point with density of states (4 atoms, 13×13×13 k-mesh): 20 s on 16 vCPUs (Intel Xeon).", "Together these used 17 vCPU-minutes."]}}